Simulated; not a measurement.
{"formula": "GeAs2", "space_group": "Pbam", "property": "effective masses", "method": {"name": "r²SCAN+rVV10 without spin–orbit coupling or phonons, as the bare bands' conductivity masses, averaged over each edge's carriers at 300 K", "program": "The DFT code and BoltzTraP2 26.3.1", "known_error": "In our tests against HSE06 with spin–orbit coupling, r²SCAN's mean masses were 8% off for the electrons of 12 semiconductors and 13% off for the holes of nine, which were mostly too light."}, "notes": ["The layers lie in the ac plane.", "A carrier's mass is the harmonic mean over directions.", "The distance to the next band is the least at one k-point, among the states within 0.1 eV of the edge.", "Coordinates of k are in the reciprocal axes of the conventional cell."], "caution": "The crystal's structure or ground state is in some doubt; see the notes after the results.", "values": {"electron_mass_mₑ": 0.2, "electron_masses_by_direction_mₑ": {"along c": 0.12, "along a": 0.31, "along b": 0.34}, "electron_mass_within_layers_mₑ": 0.17, "electron_density_of_states_mass_mₑ": 0.34, "effective_density_of_conduction_states_at_300_K_per_cm3": 5e+18, "conduction_bottom_at": "near k = (0.48, 0, 0)", "distance_to_the_next_conduction_band_eV": 0.0, "hole_mass_mₑ": 0.54, "hole_masses_by_direction_mₑ": {"along a": 0.3, "along c": 0.79, "along b": 1.0}, "hole_mass_within_layers_mₑ": 0.44, "hole_density_of_states_mass_mₑ": 0.83, "effective_density_of_valence_states_at_300_K_per_cm3": 1.9e+19, "valence_top_at": "Γ", "distance_to_the_next_valence_band_eV": 0.0}, "structure": {"cell": {"a": 10.318, "b": 14.992, "c": 3.724}, "sites": [["Ge", "4g", 0.0835, 0.141, 0], ["Ge", "4h", 0.1993, 0.7672, 0.5], ["As", "4g", 0.1528, 0.2957, 0], ["As", "4g", 0.226, 0.5423, 0], ["As", "4h", 0.0576, 0.8985, 0.5], ["As", "4h", 0.1029, 0.6132, 0.5]], "relaxed_in": "r²SCAN+rVV10", "starting_structure": "a calculated one from the Materials Project"}, "ground_state": {"method": "r²SCAN+rVV10", "program": "dft", "energy_above_hull_meV_per_atom": 0, "magnetic_order": "none"}, "notes_on_the_results": {"notes": ["The remaining notes are on the crystal's structure and ground state.", "At its size, the gap in r²SCAN+rVV10 is typically 20 to 40% too narrow, by our tests, and can be under half the real one."]}, "run_times": {"this_property": ["r²SCAN+rVV10 single point with band energies, 6 runs (24 atoms, 20 k-points): from 15 s (bands at 28 k-points) to 76 s (bands at 320 k-points) on 16 vCPUs (AMD EPYC), summing to 5.5 min.", "r²SCAN+rVV10 single point with band energies (24 atoms, 20 k-points, bands at 1 k-point): 19 s on 4 vCPUs (AMD EPYC).", "BoltzTraP2, band interpolation and Boltzmann transport (24 atoms, 8 bands, 645 irreducible k-points): 8 s on 4 vCPUs (Intel Xeon).", "Together these used 90 vCPU-minutes."]}}